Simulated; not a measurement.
{"material": "rutile TiO₂, as a (001) film at 0% biaxial strain", "wanted": "its permittivity, soft modes and gap, as a capacitor's dielectric", "series": ["rutile TiO₂, as a (hkl) film at 0% biaxial strain: the film's plane changes", "rutile TiO₂, as a (001) film under biaxial strain: the strain changes"], "method": "Plane-wave PAW DFT in VASP 6.6.1 (a patched build, r10), at 0 K and without spin, in a neutral periodic cell, Ti₈O₁₆. It has a cutoff of 600 eV, mostly the GW potentials, a correction for Pulay stress, and 16 k-points, moved a quarter of a step off Γ. The learned potential PET-MAD searched for distortions from 33 shaken starts, and PBEsol relaxed its lowest minimum. Each functional relaxed the atoms and the lattice itself, and went on downhill wherever a vibration at Γ was unstable, alone or with a strain, whose stiffness was taken from the learned potential. So only distortions with this cell's period were tried. The film is a bulk cell with no surfaces, which can stretch and shear out of its plane. Its strain is counted from the stress-free cell's lattice in the same functional, made tetragonal at its own volume, and is positive in tension. Force constants are by central differences: along all 69 directions in PBEsol, and along the soft and polar ones (15 in r²SCAN+rVV10 and 15 in the LDA) in the others, with PBEsol's between the rest. Optical permittivities and Born charges are by perturbation theory, which VASP doesn't have for meta-GGAs. So each permittivity that is labelled r²SCAN+rVV10 has that functional's structure and forces, but PBEsol's optical part and Born charges on that structure. For fields of 1 MV/cm, the atoms are relaxed at fixed strain under the field's forces on their zero-field Born charges, with the symmetry that the field leaves. Gaps are on a finer mesh through Γ. A hybrid's is for the r²SCAN+rVV10 structure, as PBEsol's gap there plus the hybrid's change from it on a coarse mesh. The dielectric-dependent hybrid is PBE0 with its share of exact exchange set to 1 over PBEsol's mean optical permittivity there.", "definitions": "Permittivities are relative and at fixed strain, for one domain with classical ions at 0 K, and have no part from moving walls, hopping defects or carriers. a, b and c are the conventional axes of the ideal rutile structure, as this cell deforms them. Where it shears them, values along a, b and c are along the three perpendicular directions that lie nearest to them. A mean is a third of the trace. A numerical range is for every force constant being 0.1 eV/Å² stiffer or softer, and a permittivity is given as over a value where a direction that carries a dipole is too flat to resolve. The permittivity between two fields is the change in electric displacement over the change in field, each applied to the relaxed cell. An axis's soft mode is the lowest transverse vibration that gives at least a tenth of the ions' permittivity along it, or else the one that gives most. Where several give about a tenth, a slight change in the forces can change which that is. Even with no strain, a film's plane can split equal vibrations, and so their share. Vibrations within 5 per cm of each other count as one. A negative frequency is an imaginary one. A polar distortion is one that allows a polarisation which the ions on their ideal sites wouldn't, and may be only a dopant's off-centring. Shifts are from the nearest ideal sites, less the anions' mean shift. Their polarisation has no part from the electrons, and includes that of the atoms that move around a dopant or vacancy, which isn't ferroelectricity. Space groups hold within 0.012 Å, and coordinations are Hoppe's effective ones. A cell's framework is the bonds of the cations on Ti's sites, up to 1.3 times each one's mean length. The cell counts as its phase while it keeps most of the ideal framework's bonds, gains few others, and keeps roughly its shape, so it may be tilted, distorted, or rebuilt around a dopant.", "known_errors": ["Against measurements, where the first method is judged by marks that were set beforehand. In these checks alone, a cell with any polar distortion counts as having a 1/ε of 0, since none of the measured crystals is ferroelectric.", "1/ε of rutile, anatase, SnO₂ and GeO₂ at room temperature, in r²SCAN+rVV10, PBEsol and the LDA: 7 values are off by a mean 27%, 31% and 21%, or with signs −23%, −31% and −19% (mark 20%). That misses.", "1/ε of rutile, titanates and BaZrO₃ under 50 K, in r²SCAN+rVV10, PBEsol and the LDA: 6 values are off by a mean 32%, 49% and 31%, or with signs −27%, −49% and −2.7% (mark 20%). That misses.", "1/ε between undoped oxides or their axes, in r²SCAN+rVV10, PBEsol and the LDA: 20 changes are off by 23%, 24% and 26% of their mean size (mark 50%); the sign is right in 20, 20 and 20 of 20 (mark 80%). That passes. Scored again afterwards, with each polar cell's own permittivity: 20 changes are off by 24%, 26% and 26% of their mean size; the sign is right in 20, 19 and 20 of 20.", "Anatase's soft mode under strain, with no measurement on strained rutile, in r²SCAN+rVV10, PBEsol and the LDA: 3 changes are off by 113%, 121% and 62% of their mean size (mark 50%); the sign is right in 3, 3 and 3 of 3 (mark 100%). That misses.", "SrTiO₃'s permittivity between ±1 MV/cm at room temperature, from a fit that is probably extrapolated, and which of two directions in rutile a field lowers more, in r²SCAN+rVV10, PBEsol and the LDA: 1 value is off by 39%, 54% and 17%, or with signs 39%, 54% and 17% (mark 30%); the sign is right in 1, 1 and 1 of 1 (mark 100%). That misses.", "Undoped oxides' soft modes at room temperature, in r²SCAN+rVV10, PBEsol and the LDA: 11 values are off by a mean 17%, 27% and 15%, or with signs −14%, −27% and −9% (mark 15%). That misses.", "Lattice constants from rutile to RuO₂, IrO₂ and SnO₂, in r²SCAN+rVV10, PBEsol and the LDA: 6 changes are off by 10%, 17% and 16% of their mean size (mark 20%); the sign is right in 6, 6 and 6 of 6 (mark 100%). That passes.", "Undoped oxides' lattice constants at room temperature, in r²SCAN+rVV10, PBEsol and the LDA: 12 values are off by a mean 0.2%, 0.3% and 1.2%, or with signs −0.2%, −0.3% and −1.2% (mark 0.5%). That passes.", "Undoped oxides' optical permittivity, which for the first method is PBEsol's on its structure, in r²SCAN+rVV10, PBEsol and the LDA: 7 values are off by a mean 15%, 16% and 15%, or with signs 15%, 16% and 15% (mark 10%). That misses.", "Undoped oxides' gaps, mostly optical ones, in HSE06, the dielectric-dependent hybrid, r²SCAN+rVV10, PBEsol and the LDA: 18 values are off by a mean 8%, 6%, 29%, 42% and 40%, or with signs −2.6%, 3.0%, −29%, −42% and −40% (mark 10%); 11 changes are off by 38%, 20%, 38%, 48% and 43% of their mean size (mark 50%); the sign is right in 10, 11, 10, 9 and 10 of 11 (mark 80%). That passes.", "Undoped rutile TiO₂ is much too soft here. Its permittivity in r²SCAN+rVV10 is about 270 along a and 440 along c, against a measured 90 and 167 at room temperature, and 115 and 251 at 4 K (Samara and Peercy). So it probably turns polar too readily with strain or dopants. In PBEsol even the stress-free crystal distorts, by its vibration at (½, ½, ¼), which the real one doesn't.", "A ferroelectric cell's permittivity is that of one frozen domain. So a dopant or strain that makes it more polar can lower it here, and yet raise it at room temperature, by bringing the Curie point nearer. No such permittivity has a check against measurements.", "A finer k-mesh moved a soft mode's force constant by up to 0.1 eV/Å² in rutile, anatase and SrTiO₃, which is about 3% of a permittivity of 100, and 30% of one of 1,000. Equivalent axes can differ by as much. Four cases were repeated whole on finer meshes, which moved their gaps by under 1%.", "In the first 63 repeats in Quantum ESPRESSO, with other potentials, PBEsol's 1/ε differed by a median 3%. Soft crystals differed more: KTaO₃'s permittivity was about 330 here and 2,500 there, and BaO's 109 and 75.", "The learned potential slightly favours polar forms. Of the first 135 cells that were searched again from another seed, two ended lower, by 1 and 4 meV per formula unit. "], "doubts": ["Some of these results are doubtful; see the notes after them."], "static_permittivity_normal_to_the_film": {"r²SCAN+rVV10": 441, "LDA": 336}, "static_permittivity_along_a_b_c": {"r²SCAN+rVV10": [268, 268, 441], "LDA": [196, 196, 336]}, "mean_static_permittivity": {"r²SCAN+rVV10": 326, "LDA": 243}, "optical_permittivity_along_a_b_c": {"LDA": [7.44, 7.44, 8.87]}, "normal to the film": {"static_permittivity's_numerical_range": {"r²SCAN+rVV10": [407, 481], "LDA": [317, 358]}, "permittivity_between_fields_of_±1_MV_per_cm": {"r²SCAN+rVV10": 304, "LDA": 272}, "polarisation_gained_in_each_field_uC_per_cm2": {"r²SCAN+rVV10": [26.83, 26.83], "LDA": [23.99, 23.99]}, "energy_stored_in_each_field_J_per_cm3": {"r²SCAN+rVV10": [11.29, 11.29], "LDA": [10.85, 10.85]}}, "soft_mode_along_a_b_c_per_cm": {"r²SCAN+rVV10": [111, 111, 106], "LDA": [129, 129, 123]}, "its_share_of_the_ions'_permittivity": {"r²SCAN+rVV10": [0.99, 0.99, 1.0], "LDA": [0.97, 0.97, 1.0]}, "gap_eV": {"r²SCAN+rVV10": 2.21, "LDA": 1.84, "HSE06": 3.4, "dielectric-dependent hybrid": 3.0}, "dielectric-dependent_hybrid's_share_of_exact_exchange": 0.127, "space_group": {"r²SCAN+rVV10": "P4_2/mnm", "PBEsol": "I2_12_12_1", "LDA": "P4_2/mnm"}, "a_b_c_A": {"r²SCAN+rVV10": [4.584, 4.584, 2.951], "LDA": [4.552, 4.552, 2.919]}, "angles_deg": {"r²SCAN+rVV10": [90.0, 90.0, 90.0], "LDA": [90.0, 90.0, 90.0]}, "volume_per_formula_unit_A3": {"r²SCAN+rVV10": 31.0, "LDA": 30.24}, "mean_polar_shift_of_Ti_along_a_b_c_A": {"r²SCAN+rVV10": [0.0, 0.0, 0.0], "LDA": [0.0, 0.0, 0.0]}, "as_a_film": {"normal_along_a_b_c": [0.0, 0.0, 1.0], "mean_stress_in_the_plane_GPa": {"r²SCAN+rVV10": 0.0, "LDA": 0.0}, "energy_over_the_stress-free_cell_meV_per_formula_unit": {"r²SCAN+rVV10": 0.0, "LDA": 0.0}}, "what_explains_them_in_r²SCAN+rVV10": {"by_element": {"Ti": {"mean_bond_A": 1.954, "shortest_bond_A": 1.945, "coordination": 6.0, "largest_shift_A": 0.0}, "O": {"largest_shift_A": 0.0}}, "framework's_bonds": {"ideal": 48, "lost": 0, "new": 0}, "valence_edge": {"over_the_mean_potential_at_the_oxygen_cores_eV": 122.78, "elements'_shares": {"O": 0.97}}, "conduction_edge": {"over_the_mean_potential_at_the_oxygen_cores_eV": 124.99, "elements'_shares": {"Ti": 0.96}}}, "changes": {"from": "rutile TiO₂, stress-free", "1000 over the mean static permittivity": {"r²SCAN+rVV10": 0.0, "LDA": 0.0, "methods_agree_on_the_sign": "too close to tell"}, "the gap, in eV": {"r²SCAN+rVV10": 0.0, "LDA": 0.0, "HSE06": 0.0, "dielectric-dependent hybrid": 0.0, "methods_agree_on_the_sign": "too close to tell"}}, "r²SCAN+rVV10_structure": {"cell_A": [[4.584, 4.584, 0.0], [4.584, -4.584, 0.0], [-4.584, 0.0, -5.901]], "fractional_positions": {"Ti": "0.3750 0.8750 0.7500; 0.1250 0.6250 0.2500; 0.8750 0.3750 0.7500; 0.2500 0.2500 0.5000; 0.6250 0.1250 0.2500; 0.0000 0.0000 0.0000; 0.7500 0.7500 0.5000; 0.5000 0.5000 0.0000", "O": "0.3750 0.1794 0.7500; 0.3750 0.5706 0.7500; 0.0544 0.7500 0.5000; 0.4456 0.7500 0.5000; 0.1250 0.3206 0.2500; 0.1250 0.9294 0.2500; 0.1956 0.5000 0.0000; 0.8750 0.0706 0.7500; 0.8750 0.6794 0.7500; 0.5544 0.2500 0.5000; 0.9456 0.2500 0.5000; 0.6250 0.4294 0.2500; 0.3044 0.0000 0.0000; 0.6956 0.0000 0.0000; 0.6250 0.8206 0.2500; 0.8044 0.5000 0.0000"}}, "notes_on_the_results": {"doubts": ["The functionals differ more than twofold on the static permittivity normal to the film.", "In PBEsol a vibration is so flat that the space group, and the directions of any tilts or polarisation, aren't settled."]}, "run_times": ["a search with the learned potential PET-MAD, 2 runs (24 atoms): 46 to 63 s each on 16 vCPUs (AMD EPYC, Intel Xeon).", "PBEsol relaxation in VASP, 8 runs (24 atoms): 248 to 577 s each on 16 vCPUs (AMD EPYC, Intel Xeon).", "PBEsol forces on displaced atoms in VASP, 15 runs (24 atoms): 413 to 1,101 s each on 16 vCPUs (AMD EPYC, Intel Xeon).", "r²SCAN+rVV10 relaxation in VASP, 2 runs (24 atoms): 1,013 to 1,492 s each on 16 vCPUs (AMD EPYC, Intel Xeon).", "PBEsol permittivity and Born charges by perturbation theory in VASP, 3 runs (24 atoms): 1,013 to 1,259 s each on 16 vCPUs (AMD EPYC, Intel Xeon).", "r²SCAN+rVV10 forces on displaced atoms in VASP, 4 runs (24 atoms): 730 to 1,138 s each on 16 vCPUs (AMD EPYC, Intel Xeon).", "r²SCAN+rVV10 relaxation under constant forces in VASP, 2 runs (24 atoms): 1,314 to 1,429 s each on 16 vCPUs (AMD EPYC, Intel Xeon).", "r²SCAN+rVV10 levels on a fine mesh in VASP (24 atoms): 366 s on 16 vCPUs (Intel Xeon).", "PBEsol relaxation under constant forces in VASP (24 atoms): 718 s on 16 vCPUs (AMD EPYC).", "PBEsol levels on a fine mesh in VASP, 3 runs (24 atoms): 158 to 295 s each on 16 vCPUs (AMD EPYC, Intel Xeon).", "LDA relaxation in VASP, 2 runs (24 atoms): 416 to 877 s each on 16 vCPUs (AMD EPYC).", "LDA forces on displaced atoms in VASP, 2 runs (24 atoms): 286 to 600 s each on 16 vCPUs (AMD EPYC, Intel Xeon).", "LDA permittivity and Born charges by perturbation theory in VASP (24 atoms): 1,076 s on 16 vCPUs (AMD EPYC).", "LDA relaxation under constant forces in VASP (24 atoms): 443 s on 16 vCPUs (AMD EPYC).", "LDA levels on a fine mesh in VASP (24 atoms): 284 s on 16 vCPUs (AMD EPYC).", "HSE06 single point in VASP, 2 runs (24 atoms): 667 to 712 s each on 32 vCPUs (AMD EPYC).", "dielectric-dependent hybrid single point in VASP (24 atoms): 457 s on 32 vCPUs (AMD EPYC)."]}